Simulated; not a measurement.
{"title": "Solution and diffusion of Ar in amorphous TiSi", "host": "amorphous TiSi", "guest": "Ar", "method": "Plane-wave PAW DFT in VASP 6.6.1, as means over periodic cells of 100 to 120 atoms that learned potentials quenched. The learned potential PET-MAD-S 1.6 mapped the guest's sites and hops. r²SCAN chose among them, and relaxed the lowest site and the highest saddle. PBEsol and RPBE are single points on those structures, scaled to their own volumes of the host, and may themselves prefer others. The searches, relaxations and vibrations used 400 eV, the k-point (¼, ¼, ¼), Gaussian smearing of 0.15 eV and, for most elements, cheaper PAW files. The final single points used 500 eV, a shifted 2×2×2 mesh and smearing of 0.1 eV, extrapolated to none, with the files Si, Ar_GW, Ti_sv. Atoms were moved without spin. r²SCAN's final run was repeated from starting moments for the glass alone, and for another structure if that or a rough test of its own gained over 0.01 eV. The lower counts, and the other methods have no spin. r²SCAN favours moments, so a few μB in a cell needn't mean that the real glass is magnetic. The potential's own forces on the glass alone were subtracted from it, and we added weak springs against the glass's rearrangements, which it puts too low. Sites and tops were ranked by DFT's single points, less the potential's estimate of their further relaxation, and it also chose the steps of DFT's relaxations. The highest saddle was converged on DFT's forces, has a negative curvature along its mode, and was relaxed to both sides. The energies of the other sites and tops are r²SCAN's single points at structures that the potential relaxed, and so are too high, and can lie over the converged saddle. The chain's neighbours and jumps are all the potential's, and its sample of places is spread evenly over the potential's ranking.", "lab_check": "This sort of case hasn't been checked against measurements. For H in metallic glasses, the same calculation mostly gave barriers that were too high, by 30 to 80%, and too low a D.", "known_errors": "Six cells with H, O or F were repeated in r²SCAN in four ways: on a 3×3×3 mesh, at 600 eV with more exact PAW files, relaxed on the final settings, and in a second program (our DFT code). The activation energy of diffusion moved by at most 0.08 eV or 6%, and the solution energy by at most 0.03 eV or 14% for H, and 0.11 eV or 3% for O and F. The search can err by more. A harder map, from another seed, changed neither energy in three cells with H. In six with O or F it left the solution energy alone, and changed the activation energy by −7 to +3%, or once by −13% through a fall of the glass's own. In three with Cl it moved the solution energy by −0.9 to +0.2 eV (up to 70%), and the activation energy by −8 to +39%. Relaxing four more sites in DFT gave a lower total energy in 2 of 12 cells with O or F, by 8 and 24% of the activation energy, perhaps through falls of the glass's own. No other guest had these tests. They came before a further search, with the guest in each host atom's place, which a cell names if it had it. Between the cells of one glass, the activation energy of diffusion has a standard deviation of about 15%. The solution energy's is 0.06 eV for H in alloys and 0.2 eV in nitrides and carbides (of a typical 0.4 eV), 0.2 to 0.3 eV for N, O and F (about 10%), 0.3 to 0.4 eV for B, C and Cl (35 to 50%), and 0.2, 0.45 and 0.7 eV for He, S and Ar (about 20%). Br's is 0.7 eV, as large as its typical value. A smaller difference between two hosts may be chance.", "the_host": {"cells": "3 periodic cells with no surface, chosen from four or five for a low energy and no strong Bragg peak, though so small a cell can be partly ordered or demixed. Learned potentials quenched them from the melt (NEP89, under 1 GPa, at about 2, 10 and 30 K/ps). The learned PET-MAD-S 1.6 annealed each briefly and kept whichever of 450 or more local disturbances, swaps of unlike atoms among them, lowered it, and r²SCAN relaxed it to about zero stress, in our DFT code, which also gave its density and modulus. Such a glass can still settle further, and a deposited film can be more porous, less pure or crystalline.", "atoms_in_a_cell": {"Si": 54, "Ti": 54}, "density_g_cm3": 4.21, "rough_bulk_modulus_GPa": 140.0}, "definitions": "The guest is one added, neutral atom in a cell of fixed size. No atom is taken out, so a slow reaction with the film could end lower. Its solution energy is that of the lowest site found, over the glass and one atom's share of Ar gas, in the same method. The activation energy of permeation is that of the highest saddle on the lowest chain of hops found that repeats without end, in whichever direction is easiest, from the same zero, and can be negative. That of diffusion is the difference of the two. Both are for a dilute guest that has found the lowest site, with no pores, surfaces or other guests, and none of the three includes vibrations. A chain restores the glass once in each period, so any easier way that leaves it changed, as by trading places with its atoms, is missed. Sites at which the potential shows that the glass has had a fall of its own aren't used. Where DFT still finds that the glass's moves at the site or the saddle lower it without the guest, that energy counts from the lower glass. The guest's own damage can hide such a fall, and none is taken out of the total energies of the chain and the other places. Vibrations are the guest's own, harmonic, with the host held, and at the saddle the two highest count. All three can be real there, since the unstable mode also moves the host. A zero-point term is to be added to its energy. D can be off by several orders of magnitude, and by most when cold. It's the chain's mean squared jump times the quantum harmonic rate from the lowest site over the highest saddle, with no tunnelling, no other sites filled and no other saddles. Its mean over the cells is geometric. A partial volume comes from the rise in pressure and the host's rough bulk modulus, and so does the estimated change at a relaxed volume, which isn't included in any value. Neighbours are at most 15% farther than the nearest atom, or 28% once each distance is divided by the sum of the two covalent radii. atoms_near gives the x, y and z from the guest, in Å, of the atoms within 3.4 Å. Charges are Bader's.", "means_over_the_cells": {"solution_energy_eV": {"r²SCAN": 4.19, "PBEsol": 4.37, "RPBE": 4.4}, "activation_energy_of_permeation_eV": {"r²SCAN": 7.39, "PBEsol": 7.02, "RPBE": 7.43}, "activation_energy_of_diffusion_eV": {"r²SCAN": 3.2, "PBEsol": 2.65, "RPBE": 3.03}, "zero-point_terms_eV": {"r²SCAN": {"solution_energy": 0.04, "activation_energy_of_permeation": 0.04, "activation_energy_of_diffusion": 0.0}}, "log10_of_D_in_m²_per_s": {"25 °C": {"r²SCAN": -61.5, "PBEsol": -52.2, "RPBE": -58.6, "spread": 9.3}, "100 °C": {"r²SCAN": -50.6, "PBEsol": -43.1, "RPBE": -48.3, "spread": 7.5}, "400 °C": {"r²SCAN": -31.3, "PBEsol": -27.2, "RPBE": -30.0, "spread": 4.1}}, "log10_of_the_ideal_gas's_pressure_in_bar_that_half_fills_the_lowest_site": {"25 °C": {"r²SCAN": 77.8, "PBEsol": 80.9, "RPBE": 81.4, "spread": 3.6}, "100 °C": {"r²SCAN": 63.5, "PBEsol": 66.0, "RPBE": 66.4, "spread": 2.9}, "400 °C": {"r²SCAN": 38.1, "PBEsol": 39.5, "RPBE": 39.7, "spread": 1.6}}}, "methods_agree_on_the_sign_of": {"solution_energy": true, "activation_energy_of_permeation": true}, "methods'_spread_as_a_%_of_the_activation_energy_of_diffusion": 17, "by_cell": {"cell 1": {"search": "On the potential, 220 starts, 100 shakes of the lower sites and 585 rough paths gave sites at 101 places over 1 Å apart, and 45 saddles. No saddles were found to join 24 of the paths that were refined, which count by their highest points. In its further search for the lowest site, 540 starts had the guest in a host atom's place, and that atom in a hole beside it.", "solution_energy_eV": {"PBEsol": 4.66, "RPBE": 4.43}, "activation_energy_of_permeation_eV": {"r²SCAN": 7.36, "PBEsol": 6.99, "RPBE": 7.35}, "activation_energy_of_diffusion_eV": {"r²SCAN": 3.14, "PBEsol": 2.33, "RPBE": 2.93}, "r²SCAN": {"lowest_site": {"neighbours_Å": "Ti 2.50, Ti 2.67", "charge_e": -0.16, "cell's_moment_μB": {"with_the_guest": 0.0, "glass_alone": 0.0}, "wavenumbers_per_cm": "166, 186, 213", "partial_volume_Å³": 45.8, "estimated_change_at_a_relaxed_volume_eV": -0.66, "host's_largest_move_Å": "Si 1.84", "without_the_guest": "the glass relaxes to another state, at +1.92 eV on the searches' settings", "atoms_near": "Ti 0.88 2.23 -0.70; Ti -0.04 1.17 2.40; Si 1.01 -1.81 2.34; Si -2.17 -0.21 -2.29; Si 1.93 -2.52 0.32; Si 0.00 1.24 -2.95; Ti 3.19 -0.38 -0.20; Si -2.55 0.30 1.98; Ti -0.15 -1.25 -3.11"}, "highest_saddle": {"neighbours_Å": "Ti 2.28, Ti 2.30, Ti 2.79", "charge_e": -0.32, "cell's_moment_μB": {"with_the_guest": 0.0, "glass_alone": 0.0}, "wavenumbers_per_cm": "162, 286, 323", "partial_volume_Å³": 32.9, "estimated_change_at_a_relaxed_volume_eV": -0.36, "host's_largest_move_Å": "Ti 1.05", "without_the_guest": "the glass relaxes back", "atoms_near": "Ti -2.02 0.16 -1.04; Ti -0.48 1.18 1.91; Si 1.34 -2.21 0.58; Si 2.20 -0.82 -1.39; Si 1.08 2.22 -1.22; Ti -1.58 -1.49 1.75; Si -1.93 2.46 0.13; Ti 0.24 -2.24 -2.27; Si -1.73 -2.69 -0.73; Si 2.29 2.33 0.84; Ti 3.22 -0.41 1.00"}, "total_energies_over_the_lowest_site's_on_the_searches'_settings_eV": {"an_even_sample_of_the_places": [["1 Si, 5 Ti", 1.17], ["3 Ti", 1.52], ["1 Si, 3 Ti", 1.87], ["4 Ti", 2.12], ["1 Si, 3 Ti", 2.42], ["1 Si, 5 Ti", 3.02], ["1 Si, 4 Ti", 3.07], ["1 Si, 3 Ti", 3.49], ["2 Si, 4 Ti", 3.52], ["2 Si, 3 Ti", 4.18]], "one_period_of_the_chain": [{"from": "1 Si, 3 Ti", "site_eV": 2.42, "jump_Å": 1.4, "through": "1 Si, 3 Ti", "converged_saddle_eV": 3.03}, {"from": "3 Ti", "site_eV": 3.31, "jump_Å": 0.5, "saddle": "none in DFT"}, {"from": "1 Si, 2 Ti", "site_eV": 3.11, "jump_Å": 1.1, "saddle": "none on the potential"}, {"from": "1 Si, 3 Ti", "site_eV": 2.49, "jump_Å": 2.9, "through": "2 Si, 2 Ti", "rough_path's_top_eV": 2.65}, {"from": "2 Ti", "site_eV": 2.32, "jump_Å": 0.1, "saddle": "none on the potential"}, {"from": "2 Ti", "site_eV": 1.56, "jump_Å": 0.1, "through": "2 Ti", "top_eV": 1.62}, {"from": "2 Ti", "site_eV": 1.47, "jump_Å": 0.4, "through": "2 Ti", "top_eV": 1.55}, {"from": "3 Si, 4 Ti", "site_eV": 0.51, "jump_Å": 0.3, "through": "3 Si, 4 Ti", "top_eV": 0.79}, {"from": "4 Si, 4 Ti", "site_eV": 0.68, "jump_Å": 0.5, "through": "2 Si, 2 Ti", "top_eV": 1.26}, {"from": "2 Si, 2 Ti", "site_eV": 1.27, "jump_Å": 1.5, "through": "2 Si, 3 Ti", "top_eV": 1.49}, {"from": "2 Si, 3 Ti", "site_eV": 1.22, "jump_Å": 2.1, "through": "1 Si, 3 Ti", "top_eV": 2.15}, {"from": "2 Ti", "site_eV": 1.85, "jump_Å": 2.5, "through": "3 Ti", "rough_path's_top_eV": 2.11}, {"from": "2 Si, 3 Ti", "site_eV": 1.28, "jump_Å": 0.4, "through": "2 Si, 3 Ti", "top_eV": 1.45}, {"from": "2 Si, 3 Ti", "site_eV": 0.83, "jump_Å": 0.3, "through": "1 Si, 3 Ti", "top_eV": 0.87}, {"from": "1 Si, 3 Ti", "site_eV": 0.7, "jump_Å": 0.2, "through": "1 Si, 3 Ti", "top_eV": 1.74}, {"from": "1 Si, 3 Ti", "site_eV": 1.47, "jump_Å": 0.3, "saddle": "none on the potential"}, {"from": "1 Si, 3 Ti", "site_eV": 1.76, "jump_Å": 0.7, "through": "2 Si, 4 Ti", "top_eV": 1.78}, {"from": "1 Si, 3 Ti", "site_eV": 1.62, "jump_Å": 0.3, "through": "1 Si, 3 Ti", "top_eV": 2.2}, {"from": "1 Si, 3 Ti", "site_eV": 2.13, "jump_Å": 0.7, "through": "2 Si, 3 Ti", "rough_path's_top_eV": 2.37}, {"from": "2 Si, 4 Ti", "site_eV": 2.49, "jump_Å": 2.4, "through": "2 Si, 2 Ti", "top_eV": 3.02}, {"from": "2 Si, 2 Ti", "site_eV": 2.0, "jump_Å": 2.4, "through": "1 Si, 4 Ti", "rough_path's_top_eV": 3.21}, {"from": "4 Ti", "site_eV": 1.96, "jump_Å": 0.2, "through": "2 Si, 3 Ti", "top_eV": 2.7}, {"from": "1 Si, 4 Ti", "site_eV": 2.45, "jump_Å": 0.8, "through": "1 Si, 4 Ti", "top_eV": 2.46}, {"from": "5 Ti", "site_eV": 2.33, "jump_Å": 0.3, "saddle": "none on the potential"}, {"from": "4 Ti", "site_eV": 2.0, "jump_Å": 1.0, "through": "3 Ti", "top_eV": 2.88}]}}}, "cell 2": {"search": "On the potential, 220 starts, 100 shakes of the lower sites and 507 rough paths gave sites at 106 places over 1 Å apart, and 84 saddles. No saddles were found to join 13 of the paths that were refined, which count by their highest points. In its further search for the lowest site, 540 starts had the guest in a host atom's place, and that atom in a hole beside it.", "solution_energy_eV": {"r²SCAN": 4.43, "PBEsol": 4.41, "RPBE": 4.69}, "activation_energy_of_permeation_eV": {"r²SCAN": 7.79, "PBEsol": 7.4, "RPBE": 7.9}, "activation_energy_of_diffusion_eV": {"r²SCAN": 3.35, "PBEsol": 3.0, "RPBE": 3.21}, "r²SCAN": {"lowest_site": {"neighbours_Å": "Ti 2.63, Ti 3.04, Ti 3.14, Ti 3.18, Ti 3.26", "charge_e": -0.16, "cell's_moment_μB": {"with_the_guest": 0.0, "glass_alone": 0.0}, "wavenumbers_per_cm": "158, 199, 220", "partial_volume_Å³": 26.7, "estimated_change_at_a_relaxed_volume_eV": -0.24, "host's_largest_move_Å": "Si 2.47", "without_the_guest": "the glass relaxes to another state, at +1.92 eV on the searches' settings", "atoms_near": "Ti 0.30 -1.38 -2.22; Ti -2.72 -1.02 -0.90; Si -2.04 -1.90 1.35; Si -2.70 0.99 1.20; Ti 2.29 2.02 -0.73; Si 2.87 -0.55 -1.16; Ti 2.45 -1.47 1.39; Si -1.02 1.33 2.72; Si -0.19 3.13 -0.62; Ti 0.90 2.53 1.84; Si 0.16 -2.13 2.50; Si 2.64 0.86 1.84; Si 1.76 -2.81 -0.52; Ti -2.51 1.93 -1.16"}, "highest_saddle": {"neighbours_Å": "Ti 2.31, Ti 2.33, Ti 2.38, Ti 2.52, Ti 2.92", "charge_e": -0.39, "cell's_moment_μB": {"with_the_guest": 0.0, "glass_alone": 0.0}, "wavenumbers_per_cm": "141, 294, 322", "partial_volume_Å³": 28.3, "estimated_change_at_a_relaxed_volume_eV": -0.27, "host's_largest_move_Å": "Si 1.08", "without_the_guest": "the glass relaxes back", "atoms_near": "Ti 0.86 0.66 2.04; Ti 1.37 -1.86 0.25; Ti -1.44 1.60 -1.02; Ti 2.00 1.28 -0.83; Si -0.51 -0.61 -2.73; Ti -2.38 -1.44 -0.90; Si -0.69 -1.91 2.20; Si 0.51 2.90 0.72; Si -2.90 0.40 0.85; Si -0.25 -2.72 -1.60"}, "total_energies_over_the_lowest_site's_on_the_searches'_settings_eV": {"an_even_sample_of_the_places": [["7 Ti", 1.51], ["4 Ti", 1.79], ["3 Ti", 2.13], ["4 Ti", 2.3], ["4 Ti", 2.45], ["5 Ti", 2.51], ["1 Si, 3 Ti", 2.88], ["4 Ti", 3.18], ["3 Ti", 3.34], ["1 Si, 3 Ti", 3.98]], "one_period_of_the_chain": [{"from": "1 Si, 3 Ti", "site_eV": 1.25, "jump_Å": 2.6, "through": "4 Ti", "converged_saddle_eV": 3.41}, {"from": "4 Ti", "site_eV": 2.76, "jump_Å": 1.0, "through": "4 Ti", "top_eV": 2.69}, {"from": "4 Ti", "site_eV": 2.66, "jump_Å": 0.7, "through": "4 Ti", "top_eV": 2.7}, {"from": "5 Ti", "site_eV": 2.62, "jump_Å": 2.1, "through": "1 Si, 4 Ti", "converged_saddle_eV": 3.33}, {"from": "1 Si, 4 Ti", "site_eV": 2.02, "jump_Å": 0.8, "through": "3 Ti", "top_eV": 2.03}, {"from": "3 Ti", "site_eV": 2.03, "jump_Å": 0.1, "through": "3 Ti", "top_eV": 1.96}, {"from": "3 Ti", "site_eV": 1.94, "jump_Å": 1.1, "through": "3 Ti", "top_eV": 3.45}, {"from": "3 Ti", "site_eV": 3.34, "jump_Å": 1.2, "through": "3 Ti", "top_eV": 3.41}, {"from": "4 Ti", "site_eV": 1.53, "jump_Å": 0.1, "through": "4 Ti", "top_eV": 1.51}, {"from": "4 Ti", "site_eV": 1.47, "jump_Å": 2.6, "through": "1 Si, 3 Ti", "rough_path's_top_eV": 3.15}, {"from": "3 Ti", "site_eV": 2.63, "jump_Å": 1.1, "through": "3 Ti", "top_eV": 2.89}, {"from": "2 Si, 3 Ti", "site_eV": 2.81, "jump_Å": 0.5, "saddle": "none on the potential"}, {"from": "3 Ti", "site_eV": 2.35, "jump_Å": 2.6, "through": "2 Si, 3 Ti", "top_eV": 3.52}, {"from": "1 Si, 3 Ti", "site_eV": 2.24, "jump_Å": 1.5, "through": "1 Si, 2 Ti", "top_eV": 3.14}, {"from": "1 Si, 3 Ti", "site_eV": 2.63, "jump_Å": 0.9, "saddle": "none on the potential"}, {"from": "1 Si, 2 Ti", "site_eV": 2.7, "jump_Å": 1.1, "through": "1 Si, 2 Ti", "top_eV": 2.76}, {"from": "1 Si, 4 Ti", "site_eV": 1.93, "jump_Å": 1.2, "through": "3 Ti", "top_eV": 1.98}, {"from": "3 Ti", "site_eV": 1.92, "jump_Å": 1.7, "through": "3 Ti", "top_eV": 3.24}, {"from": "1 Si, 5 Ti", "site_eV": 1.63, "jump_Å": 1.2, "through": "1 Si, 4 Ti", "top_eV": 2.37}, {"from": "1 Si, 4 Ti", "site_eV": 2.43, "jump_Å": 1.0, "through": "1 Si, 4 Ti", "top_eV": 2.39}, {"from": "1 Si, 4 Ti", "site_eV": 2.31, "jump_Å": 0.4, "through": "1 Si, 4 Ti", "top_eV": 2.38}]}}}, "cell 3": {"search": "On the potential, 220 starts, 100 shakes of the lower sites and 658 rough paths gave sites at 100 places over 1 Å apart, and 74 saddles. No saddles were found to join 32 of the paths that were refined, which count by their highest points. In its further search for the lowest site, 540 starts had the guest in a host atom's place, and that atom in a hole beside it.", "solution_energy_eV": {"r²SCAN": 3.92, "PBEsol": 4.05, "RPBE": 4.09}, "activation_energy_of_permeation_eV": {"r²SCAN": 7.04, "PBEsol": 6.68, "RPBE": 7.05}, "activation_energy_of_diffusion_eV": {"r²SCAN": 3.12, "PBEsol": 2.63, "RPBE": 2.95}, "r²SCAN": {"lowest_site": {"neighbours_Å": "Ti 2.58, Ti 2.60, Si 2.81, Si 2.83, Ti 3.15, Ti 3.25", "charge_e": -0.2, "cell's_moment_μB": {"with_the_guest": 0.0, "glass_alone": 0.0}, "wavenumbers_per_cm": "163, 211, 247", "partial_volume_Å³": 38.8, "estimated_change_at_a_relaxed_volume_eV": -0.47, "host's_largest_move_Å": "Si 1.96", "without_the_guest": "the glass relaxes to another state, at +1.04 eV on the searches' settings", "atoms_near": "Ti -0.87 -1.67 1.77; Ti 0.12 0.55 -2.54; Si -2.18 0.70 1.62; Si 2.26 -1.36 -1.02; Si 2.08 1.90 -1.12; Ti 0.23 1.09 2.95; Si 0.85 -3.03 0.25; Si -0.69 2.80 1.32; Si -1.96 -1.35 -2.20; Ti 2.37 -1.44 1.70"}, "highest_saddle": {"neighbours_Å": "Ti 2.34, Ti 2.40, Ti 2.45, Si 2.68", "charge_e": -0.29, "cell's_moment_μB": {"with_the_guest": 0.0, "glass_alone": 0.0}, "wavenumbers_per_cm": "33, 234, 327", "partial_volume_Å³": 32.0, "estimated_change_at_a_relaxed_volume_eV": -0.33, "host's_largest_move_Å": "Si 1.68", "without_the_guest": "the glass relaxes back", "atoms_near": "Ti 2.04 -1.07 0.38; Ti -1.18 2.08 -0.27; Ti -1.62 -0.42 -1.79; Si -1.74 0.80 1.88; Si 0.49 -2.28 -1.56; Si 2.16 0.82 2.03; Si -0.29 1.77 -2.72; Ti 2.60 2.05 -0.14"}, "total_energies_over_the_lowest_site's_on_the_searches'_settings_eV": {"an_even_sample_of_the_places": [["5 Ti", 1.65], ["1 Si, 5 Ti", 1.86], ["5 Ti", 2.28], ["1 Si, 5 Ti", 2.43], ["1 Si, 4 Ti", 2.85], ["1 Si, 4 Ti", 2.58], ["4 Ti", 3.31], ["1 Si, 3 Ti", 3.33], ["4 Ti", 4.29], ["4 Ti", 5.27]], "one_period_of_the_chain": [{"from": "5 Ti", "site_eV": 1.55, "jump_Å": 2.4, "through": "3 Ti", "converged_saddle_eV": 3.04}, {"from": "5 Ti", "site_eV": 2.28, "jump_Å": 0.6, "saddle": "none on the potential"}, {"from": "1 Si, 4 Ti", "site_eV": 3.08, "jump_Å": 1.4, "through": "3 Ti", "top_eV": 3.11}, {"from": "4 Si, 3 Ti", "site_eV": 1.93, "jump_Å": 1.5, "through": "3 Si, 4 Ti", "top_eV": 2.41}, {"from": "1 Si, 2 Ti", "site_eV": 2.03, "jump_Å": 0.6, "through": "1 Si, 2 Ti", "top_eV": 2.02}, {"from": "3 Ti", "site_eV": 1.73, "jump_Å": 0.6, "through": "4 Ti", "top_eV": 1.88}, {"from": "4 Ti", "site_eV": 1.6, "jump_Å": 0.1, "through": "4 Ti", "top_eV": 1.68}, {"from": "4 Ti", "site_eV": 1.59, "jump_Å": 0.3, "through": "1 Si, 4 Ti", "rough_path's_top_eV": 1.6}, {"from": "1 Si, 4 Ti", "site_eV": 1.62, "jump_Å": 0.2, "through": "1 Si, 4 Ti", "top_eV": 1.67}, {"from": "2 Si, 4 Ti", "site_eV": 1.77, "jump_Å": 2.9, "through": "3 Ti", "rough_path's_top_eV": 2.81}, {"from": "1 Si, 3 Ti", "site_eV": 2.09, "jump_Å": 1.8, "through": "4 Ti", "top_eV": 2.5}, {"from": "3 Ti", "site_eV": 1.65, "jump_Å": 2.8, "through": "2 Ti", "top_eV": 3.23}, {"from": "5 Ti", "site_eV": 2.7, "jump_Å": 0.3, "through": "5 Ti", "top_eV": 2.8}, {"from": "5 Ti", "site_eV": 3.09, "jump_Å": 0.2, "through": "5 Ti", "top_eV": 2.91}, {"from": "1 Si, 5 Ti", "site_eV": 1.55, "jump_Å": 0.2, "through": "5 Ti", "top_eV": 1.58}, {"from": "5 Ti", "site_eV": 1.82, "jump_Å": 0.4, "through": "5 Ti", "top_eV": 1.89}, {"from": "5 Ti", "site_eV": 1.91, "jump_Å": 0.9, "saddle": "none on the potential"}, {"from": "1 Si, 4 Ti", "site_eV": 2.33, "jump_Å": 0.8, "through": "1 Si, 5 Ti", "top_eV": 2.62}, {"from": "1 Si, 5 Ti", "site_eV": 2.34, "jump_Å": 2.8, "through": "2 Ti", "rough_path's_top_eV": 2.93}, {"from": "3 Ti", "site_eV": 2.39, "jump_Å": 2.9, "through": "3 Ti", "rough_path's_top_eV": 2.89}, {"from": "1 Si, 3 Ti", "site_eV": 2.3, "jump_Å": 0.5, "through": "1 Si, 3 Ti", "top_eV": 2.32}, {"from": "2 Si, 3 Ti", "site_eV": 2.41, "jump_Å": 0.8, "through": "2 Si, 3 Ti", "top_eV": 2.46}, {"from": "1 Si, 3 Ti", "site_eV": 2.48, "jump_Å": 1.0, "through": "1 Si, 3 Ti", "rough_path's_top_eV": 2.51}, {"from": "1 Si, 3 Ti", "site_eV": 1.18, "jump_Å": 0.1, "through": "1 Si, 3 Ti", "top_eV": 2.18}, {"from": "1 Si, 3 Ti", "site_eV": 1.98, "jump_Å": 0.1, "through": "1 Si, 4 Ti", "top_eV": 1.96}, {"from": "1 Si, 4 Ti", "site_eV": 1.85, "jump_Å": 0.3, "through": "1 Si, 4 Ti", "rough_path's_top_eV": 1.79}, {"from": "1 Si, 3 Ti", "site_eV": 1.74, "jump_Å": 0.3, "saddle": "none on the potential"}, {"from": "1 Si, 4 Ti", "site_eV": 1.77, "jump_Å": 0.4, "through": "1 Si, 3 Ti", "rough_path's_top_eV": 2.15}, {"from": "3 Ti", "site_eV": 1.45, "jump_Å": 3.0, "through": "1 Si, 3 Ti", "converged_saddle_eV": 2.88}]}}}}, "doubts": ["Some of these results are doubtful; see the notes after them."], "notes_on_the_results": {"doubts": ["In cell 1, at the lowest site one of the host's Si atoms has moved 1.8 Å, to another place. The search can miss lower sites of that sort, and the way to this one wasn't calculated.", "In cell 2, at the lowest site one of the host's Si atoms has moved 2.5 Å, to another place. The search can miss lower sites of that sort, and the way to this one wasn't calculated.", "In cell 3, at the lowest site one of the host's Si atoms has moved 2.0 Å, to another place. The search can miss lower sites of that sort, and the way to this one wasn't calculated.", "In cell 3, a site of the chain moved over 1 Å from all its sites when DFT relaxed it, so the chain may not join there as it does on the potential."]}, "run_times": ["r²SCAN relaxation of the glass alone, in VASP, 3 runs (108 atoms): 544 to 946 s each on 16 vCPUs (AMD EPYC).", "a map of the guest's sites and hops on the learned potential PET-MAD-S 1.6, 3 runs (109 atoms): 4,235 to 6,579 s each on 32 vCPUs (Intel Xeon).", "r²SCAN single points, relaxations and vibrations at the guest's sites, in VASP, 5 runs (109 atoms): 1,362 to 4,361 s each on 32 vCPUs (AMD EPYC, Intel Xeon).", "final r²SCAN single point without spin, in VASP, 11 runs (108 to 109 atoms): 999 to 2,493 s each on 32 vCPUs (AMD EPYC, Intel Xeon).", "final r²SCAN single point with spin, in VASP, 3 runs (108 atoms): 2,447 to 4,019 s each on 32 vCPUs (AMD EPYC, Intel Xeon).", "r²SCAN single points with and without spin, in VASP, 8 runs (109 atoms): 755 to 1,363 s each on 16 vCPUs (AMD EPYC, Intel Xeon).", "final PBEsol single point without spin, in VASP, 11 runs (108 to 109 atoms): 311 to 605 s each on 32 vCPUs (AMD EPYC, Intel Xeon).", "final RPBE single point without spin, in VASP, 11 runs (108 to 109 atoms): 350 to 693 s each on 32 vCPUs (AMD EPYC, Intel Xeon).", "r²SCAN relaxation of the glass with its guest taken out, in VASP, 26 runs (108 atoms): 787 to 6,670 s each on 16 vCPUs (AMD EPYC, Intel Xeon).", "r²SCAN single points, saddles and vibrations along the guest's chains of hops, in VASP, 3 runs (109 atoms): 12,605 to 23,977 s each on 32 vCPUs (AMD EPYC, Intel Xeon).", "the guest in the host's atoms' places, on the learned potential PET-MAD-S 1.6, 3 runs (109 atoms): 906 to 1,304 s each on 32 vCPUs (AMD EPYC).", "r²SCAN single points of the guest's gas or crystal, in VASP (1 atoms): 42 s on 16 vCPUs (AMD EPYC).", "PBEsol single points of the guest's gas or crystal, in VASP (1 atoms): 31 s on 16 vCPUs (AMD EPYC).", "RPBE single points of the guest's gas or crystal, in VASP (1 atoms): 34 s on 16 vCPUs (AMD EPYC)."]}